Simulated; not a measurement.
{"formula": "K3NiO2", "space_group": "P4_2/mnm", "property": "infrared spectrum", "method": {"name": "r²SCAN, from the harmonic vibrations at Γ and the Born charges, with those charges from Berry phases, and with the electronic permittivity in HSE06", "program": "dft", "known_error": "In our tests of r²SCAN on 200 measured infrared and Raman lines of 41 crystals, half of the frequencies were within 1.6% and nine in ten within 7%, soft ones worst, but no intensity was compared with a measurement; none of those tests was on a magnet."}, "notes": ["In our tests HSE06's electronic permittivity was 5% below the measured one in MnO, and 7 to 25% below PBEsol+U's in four oxides.", "Only a few kinds of bond are examined in naming a mode's motion, so it may also stretch others.", "The lines are at their harmonic, transverse frequencies. Stability away from Γ wasn't calculated. Intensities are areas, averaged over directions and for a mole of the formula as it's written. A relative one has the largest as 100, and is null where symmetry forbids the line. Brackets give the direction of the field that is absorbed. Only the main shares of the kinetic energy are given.", "The remaining notes are on the crystal's structure and ground state.", "r²SCAN can choose the wrong magnetic order, or give one to a crystal that really has none."], "caution": "Some of these results are doubtful; see the notes after them.", "values": {"infrared_active_lines": 10, "strongest_line_cm-1": 683, "its_intensity_km_per_mol": 999, "total_intensity_km_per_mol": 1711, "highest_polar_longitudinal_frequency_cm-1": 732, "lines": [{"frequency_cm-1": 28, "symmetry": "Eu (⊥ c)", "relative_intensity": 7, "raman_active": false, "kinetic_energy": "K 89%"}, {"frequency_cm-1": 61, "symmetry": "B1u", "relative_intensity": null, "raman_active": false, "kinetic_energy": "K 95%"}, {"frequency_cm-1": 68, "symmetry": "A2u (∥ c)", "relative_intensity": 6, "raman_active": false, "kinetic_energy": "K 87%"}, {"frequency_cm-1": 93, "symmetry": "Eu (⊥ c)", "relative_intensity": 0, "raman_active": false, "kinetic_energy": "Ni 58%, O 25%, K 17%", "motion": "shifts NiO₂ groups"}, {"frequency_cm-1": 101, "symmetry": "Eg", "relative_intensity": null, "raman_active": true, "kinetic_energy": "K 65%, O 35%"}, {"frequency_cm-1": 108, "symmetry": "A1u", "relative_intensity": null, "raman_active": false, "kinetic_energy": "K 100%"}, {"frequency_cm-1": 115, "symmetry": "Eg", "relative_intensity": null, "raman_active": true, "kinetic_energy": "K 96%"}, {"frequency_cm-1": 130, "symmetry": "B1u", "relative_intensity": null, "raman_active": false, "kinetic_energy": "Ni 94%", "motion": "shifts NiO₂ groups"}, {"frequency_cm-1": 131, "symmetry": "A2u (∥ c)", "relative_intensity": 11, "raman_active": false, "kinetic_energy": "Ni 52%, K 46%"}, {"frequency_cm-1": 138, "symmetry": "Eu (⊥ c)", "relative_intensity": 8, "raman_active": false, "kinetic_energy": "K 87%"}, {"frequency_cm-1": 141, "symmetry": "B1g", "relative_intensity": null, "raman_active": true, "kinetic_energy": "K 58%, O 42%"}, {"frequency_cm-1": 150, "symmetry": "Eu (⊥ c)", "relative_intensity": 15, "raman_active": false, "kinetic_energy": "K 71%, Ni 26%"}, {"frequency_cm-1": 151, "symmetry": "Eg", "relative_intensity": null, "raman_active": true, "kinetic_energy": "O 61%, K 39%", "motion": "turns NiO₂ groups"}, {"frequency_cm-1": 179, "symmetry": "B2g", "relative_intensity": null, "raman_active": true, "kinetic_energy": "K 100%"}, {"frequency_cm-1": 194, "symmetry": "B1g", "relative_intensity": null, "raman_active": true, "kinetic_energy": "O 58%, K 42%", "motion": "turns NiO₂ groups"}, {"frequency_cm-1": 211, "symmetry": "A2u (∥ c)", "relative_intensity": 9, "raman_active": false, "kinetic_energy": "O 72%, Ni 18%", "motion": "bends NiO₂ groups"}, {"frequency_cm-1": 220, "symmetry": "B1u", "relative_intensity": null, "raman_active": false, "kinetic_energy": "O 91%", "motion": "bends NiO₂ groups"}, {"frequency_cm-1": 223, "symmetry": "Eu (⊥ c)", "relative_intensity": 11, "raman_active": false, "kinetic_energy": "K 77%, Ni 16%"}, {"frequency_cm-1": 234, "symmetry": "A2g", "relative_intensity": null, "raman_active": false, "kinetic_energy": "O 100%", "motion": "turns NiO₂ groups"}, {"frequency_cm-1": 278, "symmetry": "Eu (⊥ c)", "relative_intensity": 5, "raman_active": false, "kinetic_energy": "O 78%, Ni 19%", "motion": "bends NiO₂ groups"}, {"frequency_cm-1": 658, "symmetry": "A1g", "relative_intensity": null, "raman_active": true, "kinetic_energy": "O 100%", "motion": "stretches Ni–O symmetrically"}, {"frequency_cm-1": 677, "symmetry": "B2g", "relative_intensity": null, "raman_active": true, "kinetic_energy": "O 100%", "motion": "stretches Ni–O symmetrically"}, {"frequency_cm-1": 683, "symmetry": "Eu (⊥ c)", "relative_intensity": 100, "raman_active": false, "kinetic_energy": "O 67%, Ni 33%", "motion": "stretches Ni–O antisymmetrically"}]}, "structure": {"cell": {"a": 6.048, "c": 6.901}, "sites": [["K", "2a", 0, 0, 0], ["K", "4d", 0, 0.5, 0.25], ["Ni", "2b", 0, 0, 0.5], ["O", "4f", 0.2951, 0.2951, 0]], "relaxed_in": "r²SCAN", "starting_structure": "a calculated one from the Materials Project"}, "ground_state": {"method": "r²SCAN", "program": "dft", "energy_above_hull_meV_per_atom": 0, "magnetic_order": "ferromagnetic", "kind_of_order_is_decided_in_this_method": false}, "notes_on_the_results": {"notes": ["By symmetry, the optical modes are A1g + 2B1g + 2B2g + 3Eg, seen in Raman spectra alone; 3A2u + 7Eu, seen in infrared spectra alone; and A1u + A2g + 3B1u, seen in neither.", "The Born charges, as means over directions and each element's atoms, are 1.15 for K, −0.21 for Ni and −1.62 for O. A line's dipole needn't follow from the mean Born charges, since their principal values run from −1.67 to 2.22 for Ni and from −2.89 to −0.88 for O.", "The polar mode at 28 cm⁻¹ is so soft that a small error in the forces would move it far.", "The remaining notes are on the crystal's structure and ground state.", "The magnetic order is undecided, since the lowest states are too close to rank with confidence.", "The gap depends on the order: in r²SCAN and on the same k-points, another state, with opposed spins and no net moment, has a gap that is 0.09 eV wider.", "Without a U, the gap in r²SCAN of a compound with moments on an open d shell can be several times too narrow."]}, "run_times": {"this_property": ["r²SCAN finite-difference Γ-point phonons with their ground state, 2 runs (12 atoms, spin-polarised): 2.4 min (5×5×5 k-mesh) and 5.7 min (320 k-points) on 16 vCPUs (AMD EPYC).", "r²SCAN single point with Berry-phase polarisation (12 atoms, 6×6×6 k-mesh, spin-polarised): 26 s on 4 vCPUs (AMD EPYC).", "r²SCAN single point with Berry-phase polarisation, 9 runs (12 atoms, 6×6×6 k-mesh, spin-polarised): 16 to 46 s each on 16 vCPUs (AMD EPYC), summing to 4.2 min.", "HSE06 single point (12 atoms, 36 k-points, spin-polarised): 27 s on 16 vCPUs (AMD EPYC).", "HSE06 DFPT permittivity and Born charges with their ground state (12 atoms, 36 k-points, further k-points of its own for the field's response, spin-polarised): 2.5 min on 32 vCPUs (AMD EPYC).", "Together these used 4.8 vCPU-hours."]}}